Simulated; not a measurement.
{"formula": "LaBiCl6", "space_group": "C2/m", "property": "effective masses", "method": {"name": "r²SCAN+rVV10 without spin–orbit coupling or phonons, as the bare bands' conductivity masses, averaged over each edge's carriers at 300 K", "program": "The DFT code and BoltzTraP2 26.3.1", "known_error": "Without spin–orbit coupling, masses in compounds of Tl, Pb, Bi, Po or At can be far off, and in our tests on two lead chalcogenides were about four times the measured ones or more."}, "notes": ["A carrier's mass is the harmonic mean over directions.", "The distance to the next band is the least at one k-point, among the states within 0.1 eV of the edge.", "Spin–orbit coupling on its heavy atoms can change the masses markedly.", "Coordinates of k are in the reciprocal axes of the conventional cell.", "The remaining notes are on the crystal's structure and ground state.", "Without spin–orbit coupling, the gap in r²SCAN+rVV10 of a compound of Pb, Bi or Po can be far wider than the real one, as it is in PbTe and Bi₂Te₃.", "With spin–orbit coupling a gap in r²SCAN+rVV10 is usually too narrow, so it needn't be nearer the real one than the gap without."], "values": {"electron_mass_mₑ": 2.4, "electron_masses_by_direction_mₑ": {"at 2° from [10−1]": 1.1, "at 2° from [101]": 3.7, "along b": 13}, "electron_mass_within_layers_mₑ": 1.7, "electron_density_of_states_mass_mₑ": 6.8, "effective_density_of_conduction_states_at_300_K_per_cm3": 4.5e+20, "conduction_bottom_at": "near k = (0.3, 0.81, −0.24)", "distance_to_the_next_conduction_band_eV": 0.0, "hole_mass_mₑ": 1.2, "hole_masses_by_direction_mₑ": {"at 2° from [10−1]": 0.73, "at 2° from [101]": 0.98, "along b": 4.6}, "hole_mass_within_layers_mₑ": 0.84, "hole_density_of_states_mass_mₑ": 2.2, "effective_density_of_valence_states_at_300_K_per_cm3": 8e+19, "valence_top_at": "zone-boundary point k = (0, 0, 0.5)", "distance_to_the_next_valence_band_eV": 0.43}, "structure": {"cell": {"a": 6.873, "b": 10.916, "c": 6.855, "beta": 105.53}, "sites": [["La", "2a", 0, 0, 0], ["Bi", "2d", 0, 0.5, 0.5], ["Cl", "4i", 0.2425, 0, 0.7364], ["Cl", "8j", 0.2368, 0.3328, 0.7487]], "relaxed_in": "r²SCAN+rVV10", "starting_structure": "a calculated one from the Alexandria database"}, "ground_state": {"method": "r²SCAN+rVV10", "program": "dft", "energy_above_hull_meV_per_atom": 104, "magnetic_order": "none"}, "run_times": {"this_property": ["r²SCAN+rVV10 single point with band energies, 6 runs (8 atoms, 45 k-points): from 3 s (bands at 73 k-points) to 20 s (bands at 320 k-points) on 16 vCPUs, summing to 65 s.", "r²SCAN+rVV10 single point with band energies (8 atoms, 45 k-points, bands at 2 k-points): 9 s on 4 vCPUs (Intel Xeon).", "BoltzTraP2, band interpolation and Boltzmann transport (8 atoms, 11 bands, 656 irreducible k-points): 28 s on 4 vCPUs (AMD EPYC).", "Together these used 20 vCPU-minutes."]}}